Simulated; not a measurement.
{"formula": "Na4MgSi2Se6", "space_group": "C2", "property": "orbital make-up of the electronic states", "method": {"name": "r²SCAN, with Löwdin's projections of the states", "program": "our DFT code", "known_error": "In our tests on 61 crystals, our DFT code and VASP agreed within 0.05 eV on a centre and 1 point on a share nine times in ten, but another choice of orbitals often changes a share by 10 to 60% of itself, and typically moves a centre by 0.1 eV, or by 0.3 for an early metal's d and 0.7 for a metal's p."}, "notes": ["Our DFT code projects the states on free atoms' orbitals, made orthogonal by Löwdin's method, and our own script averages over energy, so counts and shares are approximate.", "A shell's centre is the mean energy of the middle 80% of its filled states, over all its element's atoms, and its marks are the means around their 10% and 90% points. Its count includes its share of the bonds, so a formally empty shell has one too.", "Energies are from the valence-band top, and states are counted down to −17 eV. A shell may have gaps between its marks, so its centre is a mean and needn't be a level. Weight in a distant band can pull a mark far out, and the centre too.", "The shares of the highest filled and the lowest empty state are means over any states that are degenerate with them. Those within 0.3 eV can differ, since a flatter band nearby can outweigh that state.", "These states are calculated without spin–orbit coupling, which would split Se 4p.", "The remaining notes are on the crystal's structure and ground state.", "The gap in r²SCAN is typically 20 to 30% too narrow, by our tests."], "caution": "Some of these results are doubtful; see the notes after them.", "structure": {"cell": {"a": 7.655, "b": 11.856, "c": 7.052, "beta": 106.79}, "sites": [["Na", "2a", 0, 0, 0], ["Na", "2a", 0, 0.3125, 0], ["Na", "2a", 0, 0.6369, 0], ["Na", "2b", 0, 0.4664, 0.5], ["Mg", "2b", 0, 0.8257, 0.5], ["Si", "4c", 0.1584, 0.1507, 0.5543], ["Se", "4c", 0.2298, 0.9856, 0.7305], ["Se", "4c", 0.2313, 0.8041, 0.2553], ["Se", "4c", 0.2355, 0.6598, 0.7153]], "relaxed_in": "r²SCAN", "starting_structure": "a calculated one from the Materials Project"}, "values": {"filled_shells": {"Si 3p": {"electrons_per_atom": 2.4, "centre_eV": null, "lower_mark_eV": null, "upper_mark_eV": -1.4}, "Se 4p": {"electrons_per_atom": 5.0, "centre_eV": -1.73, "lower_mark_eV": -4.1, "upper_mark_eV": -0.4}}, "shares_within_0.3_eV_of_the_valence_band_top_percent": {"Se 4p": 86, "Si 3p": 8, "the rest": 7}, "shares_within_0.3_eV_of_the_conduction_band_bottom_percent": {"Se 4p": 29, "Si 3p": 17, "the rest": 54}, "shares_of_the_highest_filled_state_percent": {"Se 4p": 79, "Si 3p": 12, "the rest": 9}, "shares_of_the_lowest_empty_state_percent": {"Se 4p": 34, "Si 3p": 11, "the rest": 55}}, "ground_state": {"method": "r²SCAN", "program": "our DFT code", "energy_above_hull_meV_per_atom": 0, "magnetic_order": "none"}, "notes_on_the_results": {"notes": ["Part of Si 3p lies far down, among the s bands, which pull its lower mark down to −12.1 eV, and can pull its centre too, which comes out at −4.94 eV, so neither is given as a value.", "The rest of the states lies in shells that aren't named, such as most elements' outer s, or in no orbital, as between the atoms. At the conduction-band bottom it is so large that the named shells are a poor description. Most metals' empty p shells aren't projected on, so their neighbours' counts and shares take in part of that weight."]}, "run_times": {"this_property": ["Our DFT code, r²SCAN single point with density of states (13 atoms, 4×4×4 k-mesh, 648-point k-mesh for the density of states): 41 s on 16 vCPUs (AMD EPYC)."]}}